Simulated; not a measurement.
{"formula": "ZnTa2O6", "space_group": "P4_2/mnm", "property": "relaxed structure and ground state", "method": {"name": "r²SCAN0", "program": "dft", "in_general": "The crystal is relaxed with density functional theory in a plane-wave PAW code, using r²SCAN0, a hybrid of r²SCAN with a quarter of exact exchange, with spin. DFT starts from a learned potential's guess (PET-MAD or PET-OMat) where that lies near the starting structure, and from the starting structure too where the guess goes far. A few collinear magnetic orders are tried wherever a moment survives, and the relaxation keeps the starting symmetry unless such an order lowers it. All this is at 0 K, for perfectly ordered crystals, without zero-point energy, spin–orbit coupling, a Hubbard U or long-range dispersion forces. Here r²SCAN relaxes each crystal first and searches its magnetic orders. r²SCAN0 then relaxes it again on a coarser k-mesh, and its energy is corrected to the usual mesh by the change that r²SCAN shows between the two. In HSE06, where we tested it, that leaves an error of about 2 meV per atom in an insulator, and up to 20 in a metal. Where both functionals give a crystal no moments and a gap of over 0.15 eV, and r²SCAN shows that the coarser mesh displaces its structure, that is corrected in the same way.", "caveats": ["This is the trirutile form. The usual form is orthorhombic, so a measurement may be of that."]}, "structure": {"cell": {"a": 4.712, "c": 9.161}, "sites": [["Zn", "2a", 0, 0, 0], ["Ta", "4e", 0, 0, 0.332], ["O", "4f", 0.3118, 0.3118, 0], ["O", "8j", 0.2958, 0.2958, 0.3227]], "relaxed_in": "r²SCAN0", "starting_structure": "a calculated one from the Materials Cloud three-dimensional crystals database, as copied in the data set Massive Atomic Diversity", "before_relaxation": {"space_group": "P4_2/mnm", "cell": {"a": 4.741, "c": 9.156}, "sites": [["Zn", "2a", 0, 0, 0], ["Ta", "4e", 0, 0, 0.332], ["O", "4f", 0.3104, 0.3104, 0], ["O", "8j", 0.2954, 0.2954, 0.3232]]}}, "values": {"volume_Å3_per_atom": 11.3, "density_g_per_cm3": 8.54, "formation_energy_eV_per_atom": -2.841, "band_gap_eV": 5.64, "least_direct_gap_eV": 5.66, "magnetic_order": "none"}, "notes_on_the_results": {"notes": ["Relaxed ZnTa₂O₆: space group P4_2/mnm, 18 atoms in the primitive cell, 11.30 Å³ per atom, 8.54 g/cm³", "Neighbours: Zn has 6 O (2 at 2.08 and 4 at 2.12 Å) [ZnO₆ octahedron, angles 80 to 100°]. Ta has 6 O (2 at 1.96, 2 at 1.97 and 2 at 1.99 Å) [TaO₆ octahedron, angles 78 to 97°]. O1 has 2 Ta at 1.99 Å and 1 Zn at 2.08 Å. O2 has 2 Ta at 1.96 and 1.97 Å and 1 Zn at 2.12 Å. The shortest Zn–Ta distance is 3.04 Å and Ta–Ta 3.08 Å.", "Formation energy: −2.841 eV per atom, from hcp Zn (space group P6_3/mmc), bcc Ta (space group Im-3m) and O₂ molecules.", "Magnetism: no moments.", "r²SCAN had relaxed the crystal to 11.47 Å³ per atom.", "Band gap (r²SCAN0): 5.64 eV, indirect, from Γ to a point near k = (0.19, 0, 0). At their nearest, the two edges' k-points lie 0.25 Å⁻¹ apart. The least direct gap is 5.66 eV, at Γ. On this structure r²SCAN's gap is 3.52 eV, and direct. Here k is in the reciprocal axes of the conventional cell."]}, "run_times": {"this_calculation": ["r²SCAN single point, 4 runs (18 atoms): from 8 s (18 k-points) to 17 s (192 k-points) on 4 vCPUs (Intel Xeon), summing to 54 s.", "r²SCAN relaxation (18 atoms, 75 k-points, 5 steps): 15 s on 4 vCPUs (Intel Xeon).", "r²SCAN0 relaxation (18 atoms, 18 k-points, 6 steps): 20 s on 16 vCPUs (AMD EPYC).", "r²SCAN single point with band energies (18 atoms, 75 k-points, bands at 59 k-points): 5 s on 16 vCPUs (AMD EPYC).", "r²SCAN single point with band energies (18 atoms, 75 k-points, bands at 10 k-points): 11 s on 4 vCPUs (Intel Xeon).", "r²SCAN0 single point with band energies (18 atoms, 32 k-points, bands at 2 k-points): 12 s on 16 vCPUs (AMD EPYC).", "Together these used 15 vCPU-minutes."]}}